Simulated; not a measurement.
{"formula": "Ca4Pd3Ag2", "space_group": "C2/m", "property": "orbital make-up of the electronic states", "method": {"name": "r²SCAN, with Löwdin's projections of the states", "program": "our DFT code", "known_error": "In our tests on 61 crystals, our DFT code and VASP agreed within 0.05 eV on a centre and 1 point on a share nine times in ten, but another choice of orbitals often changes a share by 10 to 60% of itself, and typically moves a centre by 0.1 eV, or by 0.3 for an early metal's d and 0.7 for a metal's p."}, "notes": ["Our DFT code projects the states on free atoms' orbitals, made orthogonal by Löwdin's method, and our own script averages over energy, so counts and shares are approximate.", "A shell's centre is the mean energy of the middle 80% of its filled states, over all its element's atoms, and its marks are the means around their 10% and 90% points. Its count includes its share of the bonds, so a formally empty shell has one too.", "Energies are from the Fermi level, and states are counted down to −12 eV. A shell may have gaps between its marks, so its centre is a mean and needn't be a level. Weight in a distant band can pull a mark far out, and the centre too.", "Densities of states are of both spins, and are converged to about 5%, except beside narrow peaks and in dips. Those at the Fermi level are averaged over about 0.1 eV, so beside a steep edge they take in its tail.", "The empty d shell of Ca is projected on for the shares, and not for the counts.", "The d shell of Ca is wide enough to take in part of the neighbours' states, so its weight at the Fermi level can be too high."], "caution": "Some of these results are doubtful; see the notes after them.", "structure": {"cell": {"a": 10.159, "b": 4.756, "c": 8.63, "beta": 99.61}, "sites": [["Ca", "4i", 0.0782, 0, 0.3413], ["Ca", "4i", 0.3579, 0, 0.0995], ["Pd", "2a", 0, 0, 0], ["Pd", "4i", 0.3695, 0, 0.4391], ["Ag", "4i", 0.2369, 0, 0.7092]], "relaxed_in": "r²SCAN", "starting_structure": "a calculated one from the Alexandria database"}, "values": {"filled_shells": {"Pd 4d": {"electrons_per_atom": 9.7, "centre_eV": -2.7, "lower_mark_eV": -3.7, "upper_mark_eV": -1.8}, "Ag 4d": {"electrons_per_atom": 9.9, "centre_eV": -5.0, "lower_mark_eV": -5.2, "upper_mark_eV": -4.1}}, "states_at_the_fermi_level_per_eV_per_atom": 0.4, "mean_states_per_eV_per_atom_in_ranges_from_the_fermi_level": {"−1.5 to 0 eV": 0.38, "−0.3 to 0 eV": 0.32, "0 to 0.3 eV": 0.45, "0 to 1.5 eV": 0.52}, "shares_at_the_fermi_level_percent": {"Ca 3d": 39, "Pd 4d": 10, "Ag 4d": 2, "the rest": 49}, "states_at_the_fermi_level_per_eV_per_atom_of_its_element": {"Ca 3d": 0.35, "Pd 4d": 0.12, "Ag 4d": 0.029}}, "ground_state": {"method": "r²SCAN", "program": "our DFT code", "energy_above_hull_meV_per_atom": 89, "magnetic_order": "none"}, "notes_on_the_results": {"notes": ["Within 1.5 eV of the Fermi level the density of states, per eV and atom and averaged over about 0.1 eV, is highest (0.66) at +1.00 eV. Within 1.5 eV of the Fermi level it is lowest (0.27) at −0.35 eV.", "The rest of the states lies in shells that aren't named, such as most elements' outer s, or in no orbital, as between the atoms. At the Fermi level it is so large that the named shells are a poor description. Most metals' empty p shells aren't projected on, so their neighbours' counts and shares take in part of that weight."]}, "run_times": {"this_property": ["Our DFT code, r²SCAN single point with density of states, 2 runs (9 atoms, 256 k-points, 1,800-point k-mesh for the density of states): 35 to 42 s each on 16 vCPUs (AMD EPYC).", "Of these, the runs added for the analysis of the shells (methods run: r²SCAN) used 9.3 vCPU-minutes.", "Of these, the runs added for the analysis of the Fermi level (methods run: r²SCAN) used 11 vCPU-minutes.", "A calculation may also rest on runs that weren't added for it."]}}